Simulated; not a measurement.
{"formula": "CaTaO2N", "space_group": "Pmc2_1", "property": "surface energy and band edges", "of": {"face": "(1 1 0)", "termination": "O, with Ta at 0.86 Å, O at 1.47 Å and Ca2ON at 1.95 Å beneath it as cut"}, "method": {"name": "r²SCAN on a slab, with HSE06 for the band edges that are marked so", "program": "dft", "known_error": "In our tests on ten faces, ionisation energies were on average 0.4 eV off in HSE06 and 0.8 in r²SCAN, and up to 1.1 and 1.7 too low (MgO), and seven faces' affinities 0.3 and 0.4 eV off on average, and up to 0.9 and 1.2; the surface energy is untested."}, "notes": ["The cut isn't flat, but goes round some atoms.", "The slab is bare and stoichiometric. A learned potential (PET-OMat) chose its cut and starting positions, from which r²SCAN relaxed it, with its middle held. A reconstruction may have been missed.", "The values leave out spin–orbit coupling.", "The remaining notes are on the crystal's structure and ground state.", "The gap in r²SCAN is typically 20 to 30% too narrow, by our tests."], "caution": "The crystal's structure or ground state is in some doubt; see the notes after the results.", "values": {"surface_energy_J_per_m2": 1.66, "ionisation_energy_eV": 5.42, "electron_affinity_eV": 3.41, "ionisation_energy_hse06_eV": 5.87, "electron_affinity_hse06_eV": 3.19, "gap_at_face_eV": 2.01, "tensile_surface_stress_averaged_over_directions_N_per_m": 0.0, "outer_atoms_move_out_from_slab_middle_A": {"O": -0.12}}, "structure": {"cell": {"a": 7.788, "b": 5.559, "c": 5.667}, "sites": [["Ca", "2a", 0, 0.2352, 0], ["Ca", "2b", 0.5, 0.2565, 0.0825], ["Ta", "4c", 0.2543, 0.2645, 0.5469], ["O", "2a", 0, 0.329, 0.5475], ["O", "2b", 0.5, 0.1531, 0.5026], ["O", "4c", 0.2034, 0.0378, 0.2348], ["N", "4c", 0.2953, 0.4643, 0.8154]], "relaxed_in": "r²SCAN", "starting_structure": "a calculated one from the Materials Project", "slab": {"atoms": 100, "thickness_A": 22.6, "surface_cell": {"a": 5.67, "b": 9.57, "gamma": 90.0}}}, "ground_state": {"method": "r²SCAN", "program": "dft", "energy_above_hull_meV_per_atom": 1, "magnetic_order": "none"}, "notes_on_the_results": {"notes": ["The cut breaks 11.1 Ca–O (2.32 to 2.75 Å), 11.1 Ta–O (2.01 to 2.21 Å) and 3.7 Ca–N (2.83 Å) bonds per nm², besides 5.5 Ca–O (3.15 Å) contacts, for the two new faces together.", "Another cut of this face gives 1.67 J/m².", "The remaining notes are on the crystal's structure and ground state.", "Learned potentials relaxed some other structures of this formula and put them higher, and DFT didn't calculate them, so one may still be lower."]}, "run_times": {"this_property": ["The learned potential PET-OMat, first guess at the structure, which DFT may not use (20 atoms): 19 s on 4 vCPUs (AMD EPYC).", "The learned potential PET-OMat, screening and relaxations of candidate slabs, 4 runs (at most 128 atoms): from 1.9 min (1 face) to 16 min (12 faces) on 16 vCPUs (AMD EPYC), summing to 26 min.", "r²SCAN relaxation in a fixed cell (40 atoms, 9 k-points, cell with vacuum, 6 steps): 50 s on 4 vCPUs (AMD EPYC 9R45).", "r²SCAN single point, 2 runs: 18 s (20 atoms, 60 k-points) and 41 s (40 atoms, 12 k-points, cell with vacuum) on 4 vCPUs (Intel Xeon 6975P-C).", "r²SCAN relaxation in a fixed cell, 11 runs (cell with vacuum): from 31 s (40 atoms, 9 k-points, 7 steps) to 2.0 min (100 atoms, 6 k-points, 9 steps) on 16 vCPUs (Intel Xeon), summing to 10 min.", "r²SCAN single point, 16 runs (cell with vacuum): from 24 s (60 atoms, 6 k-points) to 1.9 min (100 atoms, 12 k-points) on 16 vCPUs (Intel Xeon), summing to 13 min.", "r²SCAN single point, 7 runs: from 27 s (20 atoms, 63 k-points) to 58 s (40 atoms, 9 k-points, cell with vacuum) on 4 vCPUs (Intel Xeon), summing to 4.8 min.", "r²SCAN single point with band energies, 6 runs (cell with vacuum): from 68 s (60 atoms, 12 k-points, bands at 22 k-points) to 5.0 min (100 atoms, 12 k-points, bands at 18 k-points) on 16 vCPUs (Intel Xeon), summing to 16 min.", "r²SCAN single point with band energies, 2 runs (20 atoms, bands at 1 k-point): 14 s (32 k-points) and 15 s (36 k-points) on 4 vCPUs (Intel Xeon).", "HSE06 single point with band energies (20 atoms, 32 k-points, bands at 1 k-point): 30 s on 16 vCPUs (AMD EPYC).", "HSE06 single point, 6 runs (cell with vacuum): from 64 s (40 atoms, 9 k-points) to 3.6 min (60 atoms, 6 k-points) on 16 vCPUs (Intel Xeon), summing to 11 min.", "Together these used 21 vCPU-hours.", "These runs were for 7 cuts of its faces together."]}}